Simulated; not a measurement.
{"formula": "MgScAlO4", "space_group": "R3m", "property": "second-order optical susceptibility", "method": {"name": "r²SCAN perturbation theory to third order, for the electrons at low frequency with the ions held", "program": "The DFT code, with our own scripts for the figures over directions", "known_error": "In our tests on 17 crystals with gaps over 1.5 eV in r²SCAN, a main entry was typically 15% from the one measured with infrared light and at worst 3 times it, in NaNO₂, and small entries were far rougher."}, "notes": ["The response has local fields but no excitons, and keeps r²SCAN's own gap, which is about 5.1 eV on its k-mesh, though a mesh can miss the band edges.", "d is half of χ⁽²⁾, in Voigt's notation with x along a and z along c. Symmetry, and Kleinman's at low frequency, gives the entries that aren't listed, and all change sign in the inverted crystal.", "A powder's d is Kurtz and Perry's root mean square over orientations, which ignores phase matching. The largest d is a size, without its sign.", "Miller's ratio is the powder's d over the cube of the mean linear susceptibility.", "The remaining notes are on the crystal's structure and ground state.", "The gap in r²SCAN is typically 20 to 30% too narrow, by our tests."], "values": {"powder_d_pm_per_V": 0.74, "largest_d_with_pump_and_harmonic_polarised_alike_pm_per_V": 0.98, "light_polarised_for_that_d": "at θ = 77° from z and φ = −30° from x", "d_pm_per_V": {"d22": -0.92, "d33": -0.67, "d31": -0.2}, "refractive_indices_for_light_polarised": {"across c": 1.882, "along c": 1.778}, "miller_ratio_pm_per_V": 0.053}, "measured": ["Measured on MgScAlO4 (R-3m): refractive index 1.8148 (at 1690 nm, in the basal plane, Mueller-matrix ellipsometry).", "Measured on ScAlMgO4 (YbFe2O4 type, R-3m): refractive index 1.7573 (single crystal, at 900 nm, along c, variable angle spectroscopic ellipsometry).", "Measured on ScAlMgO4 (YbFe2O4 type, R-3m): refractive index 1.8409 (single crystal, at 589 nm, in the basal plane, variable angle spectroscopic ellipsometry).", "Measured on MgScAlO4 (R-3m): refractive index 1.7489 (at 1690 nm, along c, Mueller-matrix ellipsometry).", "Measured on ScAlMgO4 (YbFe2O4 type, R-3m): refractive index 1.8237 (single crystal, at 900 nm, in the basal plane, variable angle spectroscopic ellipsometry)."], "structure": {"cell": {"a": 3.241, "c": 24.816}, "sites": [["Mg", "3a", 0, 0, 0], ["Sc", "3a", 0, 0, 0.2125], ["Al", "3a", 0, 0, 0.4301], ["O", "3a", 0, 0, 0.0959], ["O", "3a", 0, 0, 0.355], ["O", "3a", 0, 0, 0.5046], ["O", "3a", 0, 0, 0.9203]], "relaxed_in": "r²SCAN", "starting_structure": "a calculated one from the Materials Project"}, "ground_state": {"method": "r²SCAN", "program": "dft", "energy_above_hull_meV_per_atom": 54, "magnetic_order": "none"}, "run_times": {"this_property": ["r²SCAN DFPT Raman tensors and χ⁽²⁾ with their ground state (7 atoms, 5×5×5 k-mesh, 7×7×7 k-mesh for the density and further k-points of its own for the field's response): 13 s on 16 vCPUs (Intel Xeon)."]}}